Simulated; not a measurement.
{"formula": "Au5Sb", "space_group": "C2/m", "property": "orbital make-up of the electronic states", "method": {"name": "r²SCAN, with Löwdin's projections of the states", "program": "our DFT code", "known_error": "In our tests on 61 crystals, our DFT code and VASP agreed within 0.05 eV on a centre and 1 point on a share nine times in ten, but another choice of orbitals often changes a share by 10 to 60% of itself, and typically moves a centre by 0.1 eV, or by 0.3 for an early metal's d and 0.7 for a metal's p."}, "notes": ["Our DFT code projects the states on free atoms' orbitals, made orthogonal by Löwdin's method, and our own script averages over energy, so counts and shares are approximate.", "A shell's centre is the mean energy of the middle 80% of its filled states, over all its element's atoms, and its marks are the means around their 10% and 90% points. Its count includes its share of the bonds, so a formally empty shell has one too.", "Energies are from the Fermi level, and states are counted down to −12 eV, or −17 for Sb 5s and Sb 5p. A shell may have gaps between its marks, so its centre is a mean and needn't be a level. Weight in a distant band can pull a mark far out, and the centre too.", "Densities of states are of both spins, and are converged to about 5%, except beside narrow peaks and in dips. Those at the Fermi level are averaged over about 0.1 eV, so beside a steep edge they take in its tail.", "These states are calculated without spin–orbit coupling, which would split Au 5d and Sb 5p."], "caution": "Some of these results are doubtful; see the notes after them.", "values": {"filled_shells": {"Au 5d": {"electrons_per_atom": 9.7, "centre_eV": -4.39, "lower_mark_eV": -6.3, "upper_mark_eV": -2.6}, "Sb 5s": {"electrons_per_atom": 1.9, "centre_eV": -9.29, "lower_mark_eV": -11.5, "upper_mark_eV": -1.9}, "Sb 5p": {"electrons_per_atom": 3.4, "centre_eV": -4.29, "lower_mark_eV": -7.4, "upper_mark_eV": -0.6}}, "states_at_the_fermi_level_per_eV_per_atom": 0.29, "mean_states_per_eV_per_atom_in_ranges_from_the_fermi_level": {"−1.5 to 0 eV": 0.35, "−0.3 to 0 eV": 0.31, "0 to 0.3 eV": 0.27, "0 to 1.5 eV": 0.3}, "shares_at_the_fermi_level_percent": {"Sb 5p": 28, "Au 5d": 24, "Sb 5s": 3, "the rest": 45}, "states_at_the_fermi_level_per_eV_per_atom_of_its_element": {"Au 5d": 0.083, "Sb 5s": 0.045, "Sb 5p": 0.47}}, "structure": {"cell": {"a": 9.436, "b": 4.033, "c": 6.256, "beta": 108.52}, "sites": [["Au", "2a", 0, 0, 0], ["Au", "4i", 0.3329, 0, 0.1554], ["Au", "4i", 0.3294, 0, 0.674], ["Sb", "2c", 0, 0, 0.5]], "relaxed_in": "r²SCAN", "starting_structure": "a calculated one from the Alexandria database"}, "ground_state": {"method": "r²SCAN", "program": "our DFT code", "energy_above_hull_meV_per_atom": 91, "magnetic_order": "none"}, "notes_on_the_results": {"notes": ["Within 1.5 eV of the Fermi level the density of states, per eV and atom and averaged over about 0.1 eV, is highest (0.40) at −1.00 eV. Within 1.5 eV of the Fermi level it is lowest (0.27) at +0.25 eV.", "The rest of the states lies in shells that aren't named, such as most elements' outer s, or in no orbital, as between the atoms. At the Fermi level it is so large that the named shells are a poor description. Most metals' empty p shells aren't projected on, so their neighbours' counts and shares take in part of that weight.", "The remaining notes are on the crystal's structure and ground state.", "Another structure of this formula, one from Alexandria in space group P-62m, lies 8 meV per atom below the crystal."]}, "run_times": {"this_property": ["Our DFT code, r²SCAN single point with density of states (6 atoms, 600 k-points, 3,564-point k-mesh for the density of states): 46 s on 16 vCPUs (Intel Xeon)."]}}